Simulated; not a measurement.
{"formula": "CoTe6O13", "space_group": "P-1", "property": "Bader charges", "method": {"name": "r²SCAN+U (U = 2.3 eV on Co), with Bader's analysis of the density", "program": "our DFT code", "known_error": "In our tests on over 100 crystals, our DFT code's and VASP's mean charges of an element differed by 0.01 e in the median, and by about 0.3 e at most, in perchlorates, where our DFT code's match a calculation with all the electrons."}, "notes": ["A Bader charge is not an oxidation state: in a salt it's usually smaller, and in an alloy it also counts how the atoms share the space.", "Our own script averages the atoms' charges, and gives any maximum of the density on a bond between two like atoms of a non-metal or metalloid to those atoms.", "The values leave out spin–orbit coupling.", "The remaining notes are on the crystal's structure and ground state.", "The crystal's structure is within 0.1 Å of space group R-3.", "In our tests on oxides, the gap in r²SCAN with a U missed measured ones by 0.5 eV on average, and was about as often too wide as too narrow.", "r²SCAN+U can choose the wrong magnetic order, or give one to a crystal that really has none.", "With a U, an order of the d orbitals can distort a crystal far more than it really does."], "values": {"mean_charges_e": {"Co": 1.48, "Te": 2.43, "O": -1.23}, "mean_basin_volumes_Å3": {"Co": 9.6, "Te": 16.6, "O": 13.8}}, "structure": {"cell": {"a": 8.655, "b": 8.704, "c": 8.712, "alpha": 71.67, "beta": 71.95, "gamma": 71.95}, "sites": [["Co", "2i", 0.2429, 0.2452, 0.2425], ["Te", "2i", 0.03, 0.9204, 0.3236], ["Te", "2i", 0.0779, 0.6768, 0.9721], ["Te", "2i", 0.1683, 0.4857, 0.5584], ["Te", "2i", 0.3252, 0.0276, 0.9213], ["Te", "2i", 0.4383, 0.836, 0.5118], ["Te", "2i", 0.4873, 0.5578, 0.1672], ["O", "2i", 0.0468, 0.3805, 0.1331], ["O", "2i", 0.1031, 0.422, 0.3972], ["O", "2i", 0.1117, 0.8754, 0.8018], ["O", "2i", 0.1257, 0.1981, 0.8873], ["O", "2i", 0.1372, 0.0432, 0.3803], ["O", "2i", 0.1975, 0.6992, 0.4466], ["O", "2i", 0.1985, 0.8859, 0.1252], ["O", "2i", 0.2988, 0.5544, 0.804], ["O", "2i", 0.3821, 0.1329, 0.0449], ["O", "2i", 0.3973, 0.1033, 0.4216], ["O", "2i", 0.4134, 0.4118, 0.4122], ["O", "2i", 0.4209, 0.3969, 0.1033], ["O", "2i", 0.448, 0.195, 0.6997]], "relaxed_in": "r²SCAN+U (U = 2.3 eV on Co)", "starting_structure": "a measured one from the Crystallography Open Database"}, "ground_state": {"method": "r²SCAN+U", "program": "our DFT code", "energy_above_hull_meV_per_atom": 6, "magnetic_order": "antiferromagnetic"}, "notes_on_the_results": {"notes": ["The remaining notes are on the crystal's structure and ground state.", "The crystal's relaxation began in space group R-3 with 40 atoms in the primitive cell, and didn't keep that symmetry."]}, "run_times": {"this_property": ["Our DFT code, r²SCAN+U single point with Bader charges (40 atoms, 80 k-points, spin-polarised): 4.3 min on 16 vCPUs (AMD EPYC)."]}}